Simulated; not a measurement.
{"formula": "CoFeCrO4", "space_group": "Imma", "property": "refractive index and optical absorption", "method": {"name": "r²SCAN+U by independent particles, moved to HSE06's gap, without excitons, local fields, phonons or spin–orbit coupling", "program": "dft", "known_error": "We have no test on magnets, and in our tests on 54 other crystals with direct gaps over 1.2 eV, it missed the refractive index measured below the gap by 3% on average."}, "notes": ["In a magnet one shift for all transitions is crude, and those within an ion's own shell, which colour many such crystals, are missing.", "The onsets share the error of HSE06's gap. In our tests on 44 magnetic insulators of 3d metals, HSE06 missed the measured gap, mostly an edge of absorption, by 0.7 eV on average, and was usually too wide.", "The remaining notes are on the crystal's structure and ground state.", "In our tests on oxides, the gap in r²SCAN with a U missed measured ones by 0.5 eV on average, and was about as often too wide as too narrow.", "r²SCAN+U can choose the wrong magnetic order, or give one to a crystal that really has none."], "caution": "The crystal's structure or ground state is in some doubt; see the notes after the results.", "values": {"refractive_index_at_long_wavelengths": 2.25, "electronic_permittivity": 5.07, "refractive_index_at_589_nm": 2.39, "refractive_index_at_589_nm_by_polarisation": {"along a": 2.34, "along b": 2.44, "along c": 2.38}, "birefringence_at_long_wavelengths": 0.078, "birefringence_at_589_nm": 0.098, "abbe_number": 10, "onset_of_direct_absorption_at_1_per_μm_eV": 2.91, "onset_above_band_gap_eV": 0.24, "onset_of_direct_absorption_at_10_per_μm_eV": 3.26, "direct_absorption_at_589_nm_per_μm": 0, "efficiency_of_an_ideal_solar_cell_0.5_μm_thick_by_direct_absorption_percent": 5.2}, "structure": {"cell": {"a": 5.852, "b": 5.922, "c": 8.415}, "sites": [["Co", "4c", 0.25, 0.25, 0.25], ["Fe", "4e", 0, 0.25, 0.6331], ["Cr", "4a", 0, 0, 0], ["O", "8h", 0, 0.0067, 0.2355], ["O", "8i", 0.23, 0.25, -0.0006]], "relaxed_in": "r²SCAN+U (U = 2.3 eV on Co, 2.5 eV on Fe and 1 eV on Cr)", "starting_structure": "a calculated one from the Materials Project"}, "ground_state": {"method": "r²SCAN+U", "program": "dft", "energy_above_hull_meV_per_atom": 15, "magnetic_order": "ferrimagnetic"}, "notes_on_the_results": {"notes": ["Every transition is moved up by 0.97 eV, which makes the least direct gap 2.88 eV, as in HSE06. The band gap in HSE06 is 2.67 eV, and without a phonon or the flip of a spin nothing is absorbed between the two.", "The transition across r²SCAN+U's least direct gap, at Γ, is forbidden or nearly so: its Kane energy 2|p|²/m is under 0.01 eV. The first transition at that point whose mean Kane energy is 1 eV or more lies 2.58 eV higher.", "Some polarisation reaches 1 per μm at 2.89 eV, and at 3.06 eV all of them do, a spread of 0.17 eV. By axis, it is first reached at 3.06 eV along a, 2.89 eV along b and 2.91 eV along c.", "Up to 10 eV, the mean ε₂, smoothed, has peaks of 4.5 at 3.7 eV and 6.6 at 7.7 eV.", "Sunlight (AM1.5G) offers 4.3 mA/cm² above the band gap of 2.67 eV, of which a film 500 nm thick on a mirror, with no reflection at its front, absorbs 2.4 by direct transitions. With only the radiative loss of a perfect absorber with that gap, a film's efficiency would be 5.2%.", "The remaining notes are on the crystal's structure and ground state.", "Another structure of this formula, one from OQMD in space group P4_122, lies 7 meV per atom below the crystal."]}, "run_times": {"this_property": ["HSE06 single point with band energies (14 atoms, 48 k-points, bands at 5 k-points, spin-polarised): 50 s on 16 vCPUs (AMD EPYC).", "r²SCAN+U single point with independent-particle optics, 2 runs (14 atoms, 300 k-points, spin-polarised): 46 s (1 k-point for the optics, 50 empty bands) and 6.0 min (66 empty bands) on 16 vCPUs (AMD EPYC).", "Together these used 2.0 vCPU-hours."]}}